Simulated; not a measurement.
{"material": "amorphous SiO₂/largely crystalline HfO₂ with an oxide layer of 75% Li and 25% Sc", "family": "dipole layers between amorphous silica and largely crystalline hafnia", "design": {"dopant": "Li", "codopant": "Sc", "share": 25}, "added_cations_1e14_per_cm2": {"Li": 5.44, "Sc": 1.81}, "method": "Learned potentials made this structure. NEP89 quenched the two films, and PET-MAD relaxed them, and then, with every mass set to 25 u, melted the middle of the stack at 5000 K, held it at 3200 K for 4.5 ps, cooled it to 1400 K in 9 ps and then to 100 K, and relaxed it. r²SCAN at 500 eV (PAW, Γ point, dipole correction) then relaxed it for up to 12 steps, towards 0.12 eV/Å. Atoms tagged 0 stayed where the potentials put them, and those tagged 2 moved as one body. The undoped stacks' and crystalline oxides' values were calculated beforehand in the DFT code, with the same PAW files. A threshold shift is the vacuum step of a blank, which is the same stack with a layer of HfO₂, less this stack's.", "check_against_measurements": "This method missed its check: for six elements, differences between mean shifts were 0.32 V off, where 0.25 was allowed and predicting no change gives 0.44. That supports a large change's direction, and not its size. The other quantities are unchecked. No measured shift was compared for Li. Measured with Sc alone, in other stacks: −0.05 V for a whole film of its oxide, with fixed charge taken out (Adachi et al., ECS Transactions 11(4), 157, 2007).", "limits": "There is no silicon channel, gate metal or fixed charge, and the layer was put at the interface by hand. The potentials have no explicit long-range electrostatics. PET-MAD's energies favour large dipoles more than r²SCAN's do, so it probably exaggerates differences between layers. The slab's free faces can set its gap. The melt's height is fixed by an assumed volume for each oxide, which the added thickness mostly repeats.", "note": "This is one small glass. Its step scatters from glass to glass by 0.6 to 1.2 V, depending on the layer, so only the mean of many is a prediction. A state's shares are as the DFT code divides it among the atoms, and another division would give other shares.", "zero_of_the_shifts": "The blank only adds HfO₂ to HfO₂, which should shift nothing, yet its vacuum step lies 0.26 ± 0.05 V from that of the stack with no layer, for an unknown cause. So the zero of these shifts is unsure by about that much, and those from the blank were mostly more negative than the measured ones.", "threshold_shift_of_all_cells_V": {"mean": -0.676, "standard_error": 0.066, "cells": 127, "mean_from_the_stack_with_no_layer": -0.414}, "r2SCAN": {"vacuum_step_hafnia_less_silica_eV": 0.027, "slab_gap_eV": 4.148, "highest_filled_state_shares": {"Si": 0.0, "O": 0.95, "Hf": 0.05, "Li": 0.0, "Sc": 0.0}, "lowest_empty_state_shares": {"Si": 0.28, "O": 0.66, "Hf": 0.01, "Li": 0.05, "Sc": 0.0}, "threshold_shift_V": -2.002, "largest_force_left_eV_per_angstrom": 0.098, "dopants": {"Li": {"effective_coordination_number": 2.91, "oxygen_bond_angstrom": 1.912, "share_of_its_oxygens_on_Si": 0.86, "share_of_its_oxygens_on_Hf": 0.43}, "Sc": {"effective_coordination_number": 5.71, "oxygen_bond_angstrom": 2.09, "share_of_its_oxygens_on_Si": 0.25, "share_of_its_oxygens_on_Hf": 0.75}}, "Si_O_Si_bridges": 42, "oxygens_on_one_Si": 12, "O_O_bonds": 0}, "structure_from_the_learned_potentials": {"cell_angstrom": [10.5, 10.5, 28.0], "elements": "Si Si O O O Si O Si Si O O Si O O Si O O O O O O Si O O Si Si Si Si O O O Si O O O O Si O Si O O O O O Si O O O Si O O Si O Si O O Si O O O Si O Si O O O O O Si O Si O O O O Hf O Hf O Hf O O Hf O Hf Hf O O Hf O O O Hf O Hf O Hf O O O Hf O Hf O Hf Hf O Hf O O O O O O O O O O O O Hf O O O O Hf Hf O O Hf O O O Hf Hf Hf O Hf O O Hf O O O Li O O O O O Li Li Sc Li O Li Li Sc", "tags": "01101100010001111011011010111101100111011111110010010011101000001100010021211111222212222112121221111122111221211121212122121212122221222111221111111111111111", "positions_angstrom": [[5.265, 9.789, 6.35], [7.62, 5.693, 9.443], [3.958, 6.421, 14.654], [4.364, 3.748, 6.755], [8.628, 4.969, 10.532], [2.914, 7.536, 14.147], [2.082, 4.79, 7.406], [4.171, 7.804, 8.364], [0.012, 1.104, 7.077], [3.426, 10.01, 12.076], [4.382, 6.175, 8.083], [0.307, 8.926, 6.086], [2.952, 1.602, 7.56], [9.402, 1.808, 12.977], [9.315, 8.945, 11.322], [5.856, 9.094, 15.314], [6.612, 6.537, 13.229], [5.263, 8.869, 7.728], [9.534, 2.309, 10.277], [9.223, 0.035, 11.083], [6.665, 4.502, 8.876], [3.957, 8.572, 11.509], [1.779, 2.926, 9.295], [0.81, 10.486, 6.189], [10.049, 1.401, 11.592], [8.231, 9.89, 6.323], [0.216, 7.187, 13.042], [6.71, 7.437, 11.879], [0.829, 4.364, 13.982], [3.707, 4.67, 17.098], [0.596, 0.721, 8.575], [4.115, 3.64, 12.197], [7.219, 0.771, 14.373], [3.448, 6.298, 5.714], [4.139, 8.991, 5.424], [8.022, 8.381, 12.113], [2.743, 0.866, 11.562], [6.887, 2.395, 10.814], [2.056, 1.378, 8.893], [3.174, 7.609, 12.529], [9.403, 8.222, 9.894], [1.133, 1.022, 11.738], [6.79, 6.711, 10.428], [5.09, 3.882, 13.485], [9.841, 3.927, 10.313], [2.841, 4.62, 12.272], [1.498, 8.148, 5.295], [10.365, 4.466, 8.882], [7.178, 10.041, 15.355], [6.758, 9.815, 5.664], [2.825, 8.132, 7.505], [5.987, 3.301, 9.868], [8.307, 6.558, 8.175], [2.994, 7.885, 5.898], [3.848, 8.147, 9.933], [2.96, 0.653, 9.968], [1.261, 4.737, 12.488], [8.932, 0.849, 6.714], [0.054, 8.642, 12.326], [9.318, 9.075, 5.396], [3.603, 5.219, 6.975], [0.397, 2.699, 6.967], [4.455, 2.186, 7.362], [5.073, 0.924, 6.525], [4.837, 4.005, 10.794], [0.405, 3.771, 11.513], [5.297, 2.321, 8.761], [10.45, 8.149, 7.504], [1.056, 3.74, 8.076], [5.53, 8.527, 11.837], [9.045, 8.014, 8.334], [8.076, 9.159, 7.756], [2.114, 5.716, 22.646], [1.361, 7.005, 14.207], [9.11, 5.716, 22.642], [9.158, 8.627, 17.296], [8.612, 9.217, 15.224], [3.849, 6.024, 18.561], [0.425, 9.82, 17.047], [7.346, 0.995, 18.643], [9.103, 2.906, 22.702], [2.109, 0.465, 22.652], [0.361, 1.757, 22.28], [0.365, 0.504, 20.696], [9.252, 3.305, 17.283], [9.117, 9.595, 21.182], [9.115, 0.467, 22.653], [0.36, 3.23, 20.893], [3.862, 7.006, 22.278], [7.37, 2.55, 17.212], [5.631, 7.159, 18.904], [5.612, 8.155, 22.705], [7.268, 6.058, 18.5], [5.608, 0.465, 22.638], [2.211, 8.696, 17.204], [7.37, 0.498, 20.695], [2.113, 4.343, 21.174], [8.986, 4.631, 18.819], [2.11, 4.632, 19.105], [2.105, 1.89, 18.941], [5.609, 5.448, 14.607], [5.632, 9.887, 19.04], [9.108, 4.341, 21.176], [7.348, 5.752, 20.696], [0.333, 6.074, 18.585], [3.875, 0.81, 18.603], [0.576, 4.696, 17.096], [5.605, 4.345, 21.178], [2.114, 2.908, 22.702], [0.142, 7.257, 16.773], [2.112, 8.158, 22.704], [0.454, 2.15, 16.989], [2.143, 9.844, 18.981], [5.563, 1.923, 18.894], [7.367, 8.476, 20.893], [9.198, 1.849, 18.838], [5.607, 5.713, 22.656], [9.114, 9.84, 18.965], [3.85, 0.496, 20.69], [9.048, 4.197, 15.509], [5.613, 9.587, 21.175], [5.605, 2.906, 22.702], [9.095, 7.142, 18.805], [3.863, 8.472, 20.885], [7.267, 10.262, 17.023], [3.857, 1.756, 22.272], [2.167, 3.322, 17.518], [3.859, 3.22, 20.877], [5.656, 4.653, 19.008], [7.361, 7.005, 22.28], [0.365, 8.476, 20.883], [0.367, 5.753, 20.691], [7.355, 3.226, 20.883], [0.391, 0.704, 18.557], [0.365, 7.009, 22.274], [2.114, 9.594, 21.176], [3.866, 5.749, 20.694], [5.577, 8.635, 17.425], [3.885, 9.978, 17.089], [2.027, 7.17, 18.627], [7.358, 1.759, 22.274], [9.117, 8.156, 22.705], [3.94, 7.477, 17.118], [6.351, 5.107, 16.41], [9.796, 3.24, 14.068], [3.55, 2.099, 12.208], [9.453, 6.672, 13.865], [7.36, 7.563, 17.067], [2.777, 8.838, 15.067], [3.796, 2.171, 17.019], [9.122, 0.39, 14.191], [7.269, 1.844, 12.799], [5.469, 3.401, 17.417], [4.191, 10.037, 15.171], [0.736, 6.173, 11.901], [8.036, 7.718, 14.2], [7.963, 1.221, 9.942], [10.437, 5.598, 15.341]]}, "structure_after_r2SCAN": {"cell_angstrom": [10.5, 10.5, 28.0], "elements": "Si Si O O O Si O Si Si O O Si O O Si O O O O O O Si O O Si Si Si Si O O O Si O O O O Si O Si O O O O O Si O O O Si O O Si O Si O O Si O O O Si O Si O O O O O Si O Si O O O O Hf O Hf O Hf O O Hf O Hf Hf O O Hf O O O Hf O Hf O Hf O O O Hf O Hf O Hf Hf O Hf O O O O O O O O O O O O Hf O O O O Hf Hf O O Hf O O O Hf Hf Hf O Hf O O Hf O O O Li O O O O O Li Li Sc Li O Li Li Sc", "tags": "01101100010001111011011010111101100111011111110010010011101000001100010021211111222212222112121221111122111221211121212122121212122221222111221111111111111111", "positions_angstrom": [[5.265, 9.789, 6.35], [7.6, 5.711, 9.435], [3.91, 6.502, 14.618], [4.364, 3.748, 6.755], [8.614, 5.006, 10.525], [2.872, 7.606, 14.092], [2.082, 4.79, 7.406], [4.171, 7.804, 8.364], [0.012, 1.104, 7.077], [3.382, 10.029, 12.07], [4.382, 6.175, 8.083], [0.307, 8.926, 6.086], [2.952, 1.602, 7.56], [9.391, 1.86, 12.931], [9.31, 9.0, 11.282], [5.734, 9.225, 15.18], [6.569, 6.624, 13.163], [5.263, 8.869, 7.728], [9.521, 2.345, 10.246], [9.224, 0.084, 11.026], [6.665, 4.502, 8.876], [3.936, 8.612, 11.481], [1.788, 2.928, 9.288], [0.81, 10.486, 6.189], [10.045, 1.443, 11.558], [8.231, 9.89, 6.323], [0.211, 7.24, 12.949], [6.688, 7.521, 11.821], [0.824, 4.441, 13.952], [3.596, 4.821, 16.986], [0.596, 0.721, 8.575], [4.104, 3.668, 12.173], [7.154, 0.897, 14.268], [3.448, 6.298, 5.714], [4.139, 8.991, 5.424], [7.994, 8.47, 12.047], [2.736, 0.896, 11.55], [6.887, 2.436, 10.814], [2.056, 1.378, 8.893], [3.175, 7.62, 12.478], [9.405, 8.238, 9.879], [1.127, 1.069, 11.696], [6.767, 6.758, 10.384], [5.069, 3.943, 13.451], [9.819, 3.959, 10.306], [2.823, 4.633, 12.215], [1.498, 8.148, 5.295], [10.365, 4.466, 8.882], [7.062, 10.158, 15.233], [6.758, 9.815, 5.664], [2.825, 8.132, 7.505], [5.977, 3.316, 9.861], [8.307, 6.558, 8.175], [2.994, 7.885, 5.898], [3.819, 8.167, 9.911], [2.972, 0.666, 9.961], [1.254, 4.786, 12.453], [8.932, 0.849, 6.714], [0.069, 8.702, 12.251], [9.318, 9.075, 5.396], [3.603, 5.219, 6.975], [0.397, 2.699, 6.967], [4.455, 2.186, 7.362], [5.073, 0.924, 6.525], [4.819, 4.024, 10.763], [0.376, 3.81, 11.506], [5.297, 2.321, 8.761], [10.45, 8.149, 7.504], [1.056, 3.74, 8.076], [5.516, 8.613, 11.756], [9.045, 8.014, 8.334], [8.076, 9.159, 7.756], [1.988, 5.898, 22.52], [1.32, 7.069, 14.143], [8.984, 5.898, 22.517], [9.039, 8.762, 17.188], [8.5, 9.333, 15.119], [3.723, 6.18, 18.444], [0.308, 9.946, 16.929], [7.226, 1.147, 18.517], [8.977, 3.089, 22.576], [1.983, 0.648, 22.526], [0.235, 1.94, 22.154], [0.239, 0.686, 20.571], [9.127, 3.441, 17.17], [8.99, 9.777, 21.057], [8.989, 0.649, 22.528], [0.234, 3.412, 20.768], [3.736, 7.188, 22.152], [7.252, 2.683, 17.092], [5.51, 7.33, 18.785], [5.485, 8.338, 22.58], [7.141, 6.222, 18.393], [5.481, 0.647, 22.513], [2.108, 8.858, 17.095], [7.244, 0.681, 20.57], [1.987, 4.525, 21.049], [8.853, 4.8, 18.682], [1.989, 4.803, 18.972], [1.978, 2.058, 18.813], [5.563, 5.542, 14.541], [5.514, 10.06, 18.912], [8.981, 4.523, 21.051], [7.222, 5.934, 20.57], [0.198, 6.227, 18.466], [3.758, 0.973, 18.478], [0.44, 4.818, 16.997], [5.479, 4.528, 21.053], [1.988, 3.09, 22.577], [-0.035, 7.357, 16.636], [1.986, 8.34, 22.578], [0.328, 2.278, 16.848], [2.032, 10.018, 18.851], [5.443, 2.089, 18.78], [7.24, 8.658, 20.768], [9.084, 2.016, 18.718], [5.481, 5.896, 22.531], [8.98, 10.017, 18.83], [3.724, 0.679, 20.565], [8.951, 4.295, 15.364], [5.487, 9.769, 21.049], [5.478, 3.088, 22.577], [8.974, 7.318, 18.711], [3.737, 8.654, 20.76], [7.125, 10.403, 16.892], [3.731, 1.938, 22.146], [2.047, 3.471, 17.396], [3.733, 3.402, 20.752], [5.527, 4.825, 18.893], [7.235, 7.187, 22.154], [0.239, 8.658, 20.758], [0.24, 5.935, 20.565], [7.228, 3.408, 20.758], [0.266, 0.86, 18.426], [0.239, 7.192, 22.148], [1.988, 9.776, 21.051], [3.74, 5.931, 20.568], [5.46, 8.791, 17.311], [3.776, 10.138, 16.957], [1.884, 7.34, 18.485], [7.231, 1.942, 22.148], [8.991, 8.338, 22.58], [3.822, 7.632, 17.015], [6.284, 5.246, 16.333], [9.801, 3.302, 14.013], [3.555, 2.121, 12.189], [9.408, 6.738, 13.707], [7.238, 7.711, 16.951], [2.695, 8.942, 14.947], [3.68, 2.322, 16.896], [9.054, 0.507, 14.174], [7.257, 1.97, 12.753], [5.354, 3.542, 17.321], [4.074, 10.175, 15.064], [0.763, 6.22, 11.828], [8.011, 7.807, 14.131], [7.949, 1.244, 9.96], [10.335, 5.703, 15.246]]}, "run_times": ["melt and quench of 2 cells with the learned potential PET-MAD, 64 runs (158 atoms): 2,094 to 6,253 s each on 4 vCPUs (AMD EPYC, Intel Xeon).", "r²SCAN relaxation, 127 runs (158 atoms): 86 to 1,004 s each on 16 vCPUs (AMD EPYC, Intel Xeon).", "HSE06 single point, 4 runs (158 atoms): 359 to 595 s each on 16 vCPUs (AMD EPYC, Intel Xeon)."]}